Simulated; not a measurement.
{"series": "recombinative desorption, as the crystal changes (reaction: H* + H* → H₂(g); face: (001)-2×1; cover of the other sites: none; strain: that of growth on Si; at neighbouring atoms of two dimers in one row (Si–H and Ge–H))", "what_changes": "the crystal", "about": "These values are gathered from the members' own records, and the series may have further members that aren't given here. A pair of members is compared in the methods that have both. The methods disagree on it if two put it in opposite orders, each by more than any stated margin, and it's otherwise too close to tell if one is within that margin. Signs are counted likewise. A percentage is null where the mean size is within the margin. Agreement between methods doesn't show that they're right.", "quantities": [{"quantity": "the barrier from the lowest earlier minimum on the surface to the saddle, in eV", "methods_and_checks": ["Plane-wave PAW DFT on slabs in the DFT code, with no zero-point terms. A learned potential proposed the structures, r²SCAN+rVV10 converged them, and any other method is a single point on those. This sort of step missed our check against measurements. Against 6 measured barriers to the desorption of H₂ from Si, Ge and diamond, and of HCl and HBr from Ge, with zero-point terms added and the lowest of our mechanisms for each, r²SCAN+rVV10 was off by 0.33 eV on average (15% of their mean size), and too high in 4. On the same structures the error was 0.34 eV (15%) in HSE06-D3(BJ), 0.43 eV (19%) in rev-vdW-DF2, 0.49 eV (21%) in RPBE. Of 8 differences over 0.3 eV between those cases, r²SCAN+rVV10 had the right sign in 8, and was off by 0.63 eV (39%) on average. Most of the references rest on desorption peaks with an assumed prefactor, and are uncertain by about 15%. The largest misses, on diamond, are each for one mechanism. RPBE has no dispersion term, so can put a state that dispersion binds, as it does a large adsorbed molecule, far too high. The methods' agreement is therefore also counted without it."], "members": [{"member": "Si", "r²SCAN+rVV10": 1.91, "HSE06-D3(BJ)": 1.92, "rev-vdW-DF2": 1.64, "RPBE": 1.69}, {"member": "Si₀.₅Ge₀.₅", "note": "Its own record lists a doubt. The program warned of one of its states in HSE06-D3(BJ).", "r²SCAN+rVV10": 2.36, "HSE06-D3(BJ)": 2.51, "rev-vdW-DF2": 1.79, "RPBE": 1.78}, {"member": "Si₀.₇₅Ge₀.₂₅", "r²SCAN+rVV10": 1.66, "HSE06-D3(BJ)": 1.68, "rev-vdW-DF2": 1.43, "RPBE": 1.45}], "agreement": {"margin": 0.03, "all methods but RPBE": {"on_each_member's_sign": {"agree": 3, "disagree": 0}, "on_each_pair's_order": {"agree": 3, "disagree": 0}}, "all methods": {"on_each_member's_sign": {"agree": 3, "disagree": 0}, "on_each_pair's_order": {"agree": 3, "disagree": 0}}, "HSE06-D3(BJ) against r²SCAN+rVV10": {"on_each_member's_sign": {"agree": 3, "disagree": 0}, "on_each_pair's_order": {"agree": 3, "disagree": 0}, "mean_difference": 0.06, "mean_absolute_difference_as_percent_of_the_mean_size": 3.0, "mean_absolute_difference_in_changes_between_members_as_percent_of_their_mean_size": 20.0}, "rev-vdW-DF2 against r²SCAN+rVV10": {"on_each_member's_sign": {"agree": 3, "disagree": 0}, "on_each_pair's_order": {"agree": 3, "disagree": 0}, "mean_difference": -0.357, "mean_absolute_difference_as_percent_of_the_mean_size": 18.0, "mean_absolute_difference_in_changes_between_members_as_percent_of_their_mean_size": 48.6}, "RPBE against r²SCAN+rVV10": {"on_each_member's_sign": {"agree": 3, "disagree": 0}, "on_each_pair's_order": {"agree": 3, "disagree": 0}, "mean_difference": -0.337, "mean_absolute_difference_as_percent_of_the_mean_size": 17.0, "mean_absolute_difference_in_changes_between_members_as_percent_of_their_mean_size": 52.9}}}, {"quantity": "the largest rise on the whole way from the reactants to the products, any desorption included, in eV", "methods_and_checks": ["Plane-wave PAW DFT on slabs in the DFT code, with no zero-point terms. A learned potential proposed the structures, r²SCAN+rVV10 converged them, and any other method is a single point on those. This sort of step missed our check against measurements. Against 6 measured barriers to the desorption of H₂ from Si, Ge and diamond, and of HCl and HBr from Ge, with zero-point terms added and the lowest of our mechanisms for each, r²SCAN+rVV10 was off by 0.33 eV on average (15% of their mean size), and too high in 4. On the same structures the error was 0.34 eV (15%) in HSE06-D3(BJ), 0.43 eV (19%) in rev-vdW-DF2, 0.49 eV (21%) in RPBE. Of 8 differences over 0.3 eV between those cases, r²SCAN+rVV10 had the right sign in 8, and was off by 0.63 eV (39%) on average. Most of the references rest on desorption peaks with an assumed prefactor, and are uncertain by about 15%. The largest misses, on diamond, are each for one mechanism. RPBE has no dispersion term, so can put a state that dispersion binds, as it does a large adsorbed molecule, far too high. The methods' agreement is therefore also counted without it."], "members": [{"member": "Si", "r²SCAN+rVV10": 1.91, "HSE06-D3(BJ)": 1.92, "rev-vdW-DF2": 1.64, "RPBE": 1.69}, {"member": "Si₀.₅Ge₀.₅", "note": "Its own record lists a doubt. The program warned of one of its states in HSE06-D3(BJ).", "r²SCAN+rVV10": 2.36, "HSE06-D3(BJ)": 2.51, "rev-vdW-DF2": 1.79, "RPBE": 1.78}, {"member": "Si₀.₇₅Ge₀.₂₅", "r²SCAN+rVV10": 1.66, "HSE06-D3(BJ)": 1.68, "rev-vdW-DF2": 1.43, "RPBE": 1.45}], "agreement": {"margin": 0.03, "all methods but RPBE": {"on_each_member's_sign": {"agree": 3, "disagree": 0}, "on_each_pair's_order": {"agree": 3, "disagree": 0}}, "all methods": {"on_each_member's_sign": {"agree": 3, "disagree": 0}, "on_each_pair's_order": {"agree": 3, "disagree": 0}}, "HSE06-D3(BJ) against r²SCAN+rVV10": {"on_each_member's_sign": {"agree": 3, "disagree": 0}, "on_each_pair's_order": {"agree": 3, "disagree": 0}, "mean_difference": 0.06, "mean_absolute_difference_as_percent_of_the_mean_size": 3.0, "mean_absolute_difference_in_changes_between_members_as_percent_of_their_mean_size": 20.0}, "rev-vdW-DF2 against r²SCAN+rVV10": {"on_each_member's_sign": {"agree": 3, "disagree": 0}, "on_each_pair's_order": {"agree": 3, "disagree": 0}, "mean_difference": -0.357, "mean_absolute_difference_as_percent_of_the_mean_size": 18.0, "mean_absolute_difference_in_changes_between_members_as_percent_of_their_mean_size": 48.6}, "RPBE against r²SCAN+rVV10": {"on_each_member's_sign": {"agree": 3, "disagree": 0}, "on_each_pair's_order": {"agree": 3, "disagree": 0}, "mean_difference": -0.337, "mean_absolute_difference_as_percent_of_the_mean_size": 17.0, "mean_absolute_difference_in_changes_between_members_as_percent_of_their_mean_size": 52.9}}}, {"quantity": "the reaction energy, in eV", "methods_and_checks": ["Plane-wave PAW DFT on slabs in the DFT code, with no zero-point terms. A learned potential proposed the structures, r²SCAN+rVV10 converged them, and any other method is a single point on those. This sort of step missed our check against measurements. Against 6 measured barriers to the desorption of H₂ from Si, Ge and diamond, and of HCl and HBr from Ge, with zero-point terms added and the lowest of our mechanisms for each, r²SCAN+rVV10 was off by 0.33 eV on average (15% of their mean size), and too high in 4. On the same structures the error was 0.34 eV (15%) in HSE06-D3(BJ), 0.43 eV (19%) in rev-vdW-DF2, 0.49 eV (21%) in RPBE. Of 8 differences over 0.3 eV between those cases, r²SCAN+rVV10 had the right sign in 8, and was off by 0.63 eV (39%) on average. Most of the references rest on desorption peaks with an assumed prefactor, and are uncertain by about 15%. The largest misses, on diamond, are each for one mechanism. RPBE has no dispersion term, so can put a state that dispersion binds, as it does a large adsorbed molecule, far too high. The methods' agreement is therefore also counted without it."], "members": [{"member": "Si", "r²SCAN+rVV10": 1.52, "HSE06-D3(BJ)": 1.43, "rev-vdW-DF2": 1.0, "RPBE": 0.86}, {"member": "Si₀.₅Ge₀.₅", "note": "Its own record lists a doubt.", "r²SCAN+rVV10": 1.34, "HSE06-D3(BJ)": 1.28, "rev-vdW-DF2": 1.01, "RPBE": 0.82}, {"member": "Si₀.₇₅Ge₀.₂₅", "r²SCAN+rVV10": 1.31, "HSE06-D3(BJ)": 1.24, "rev-vdW-DF2": 0.99, "RPBE": 0.82}], "agreement": {"margin": 0.03, "all methods but RPBE": {"on_each_member's_sign": {"agree": 3, "disagree": 0}, "on_each_pair's_order": {"agree": 0, "disagree": 0, "too_close_to_tell": 3}}, "all methods": {"on_each_member's_sign": {"agree": 3, "disagree": 0}, "on_each_pair's_order": {"agree": 0, "disagree": 0, "too_close_to_tell": 3}}, "HSE06-D3(BJ) against r²SCAN+rVV10": {"on_each_member's_sign": {"agree": 3, "disagree": 0}, "on_each_pair's_order": {"agree": 2, "disagree": 0, "too_close_to_tell": 1}, "mean_difference": -0.0733, "mean_absolute_difference_as_percent_of_the_mean_size": 5.3, "mean_absolute_difference_in_changes_between_members_as_percent_of_their_mean_size": 14.3}, "rev-vdW-DF2 against r²SCAN+rVV10": {"on_each_member's_sign": {"agree": 3, "disagree": 0}, "on_each_pair's_order": {"agree": 0, "disagree": 0, "too_close_to_tell": 3}, "mean_difference": -0.39, "mean_absolute_difference_as_percent_of_the_mean_size": 28.1, "mean_absolute_difference_in_changes_between_members_as_percent_of_their_mean_size": 95.2}, "RPBE against r²SCAN+rVV10": {"on_each_member's_sign": {"agree": 3, "disagree": 0}, "on_each_pair's_order": {"agree": 2, "disagree": 0, "too_close_to_tell": 1}, "mean_difference": -0.557, "mean_absolute_difference_as_percent_of_the_mean_size": 40.0, "mean_absolute_difference_in_changes_between_members_as_percent_of_their_mean_size": 81.0}}}]}